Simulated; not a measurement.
{"formula": "Rb6Ba4Cu12Se13", "space_group": "Im-3", "property": "Bader charges", "method": {"name": "r²SCAN+rVV10, with Bader's analysis of the density", "program": "our DFT code", "known_error": "In our tests on over 100 crystals, our DFT code's and VASP's mean charges of an element differed by 0.01 e in the median, and by about 0.3 e at most, in perchlorates, where our DFT code's match a calculation with all the electrons."}, "notes": ["Sites are numbered by element in the order of the structure's list, and are given only where an element's atoms differ by 0.05 e or more.", "A Bader charge is not an oxidation state: in a salt it's usually smaller, and in an alloy it also counts how the atoms share the space.", "Our own script averages the atoms' charges, and gives any maximum of the density on a bond between two like atoms of a non-metal or metalloid to those atoms.", "The remaining notes are on the crystal's structure and ground state.", "r²SCAN+rVV10 puts Cu's and Ag's filled d levels too high, so such a compound's gap is typically 0.6 to 1.1 eV too narrow, and can close."], "structure": {"cell": {"a": 12.062}, "sites": [["Rb", "12e", 0.1485, 0, 0.5], ["Ba", "8c", 0.25, 0.25, 0.25], ["Cu", "24g", 0, 0.1956, 0.1018], ["Se", "2a", 0, 0, 0], ["Se", "24g", 0, 0.1593, 0.2956]], "relaxed_in": "r²SCAN+rVV10", "starting_structure": "a measured one from the Crystallography Open Database"}, "values": {"mean_charges_e": {"Rb": 0.78, "Ba": 1.38, "Cu": 0.31, "Se": -1.07}, "charges_of_unlike_sites_e": {"Se1": -0.78, "Se2": -1.09}, "mean_basin_volumes_Å3": {"Rb": 28.3, "Ba": 27.0, "Cu": 13.8, "Se": 33.4}}, "ground_state": {"method": "r²SCAN+rVV10", "program": "our DFT code", "energy_above_hull_meV_per_atom": 26, "magnetic_order": "none"}, "run_times": {"this_property": ["Our DFT code, r²SCAN+rVV10 single point with Bader charges (35 atoms, 4×4×4 k-mesh): 39 s on 16 vCPUs (Intel Xeon)."]}}